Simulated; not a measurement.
{"formula": "Y6CoAs2", "space_group": "Imm2", "property": "plasma frequency and Fermi velocity", "method": {"name": "r²SCAN", "program": "The DFT code and BoltzTraP2 26.3.1", "known_error": "In our tests on 28 metals, its plasma frequencies missed the measured ones by 13% in the median and were mostly too high, most of all in the magnets Fe and FeSn, at 1.7 and 2.6 times the measured."}, "notes": ["BoltzTraP2 interpolated the bands from 231 irreducible k-points. The sums over the Fermi surface are at 300 K, without spin–orbit coupling. The plasma frequency is Drude's, unscreened. All electrons are taken to have one mean free path λ, which isn't calculated. Correlations that make electrons heavier are left out.", "These are the figures of the magnetic order that is given, and can change much with that order.", "The remaining notes are on the crystal's structure and ground state.", "r²SCAN puts the magnetic metals Cr, Fe and Co too low in energy beside many of their compounds, so one that has been made can seem unstable, most of all where that element is among its competing phases.", "r²SCAN can give a metal moments that are too large, or that the real one lacks, and can choose the wrong order."], "structure": {"cell": {"a": 8.134, "b": 13.775, "c": 7.959}, "sites": [["Y", "2a", 0, 0, 0], ["Y", "2b", 0, 0.5, 0.4699], ["Y", "4c", 0.2354, 0, 0.6431], ["Y", "4d", 0, 0.2062, 0.5925], ["Y", "4d", 0, 0.294, 0.1106], ["Y", "8e", 0.2334, 0.3786, 0.7757], ["Co", "2a", 0, 0, 0.3754], ["Co", "2b", 0, 0.5, 0.9371], ["As", "8e", 0.2479, 0.1672, 0.8968]], "relaxed_in": "r²SCAN", "starting_structure": "a calculated one from the Alexandria database"}, "values": {"plasma_frequency_eV": 1.27, "rms_fermi_velocity_1e5_m_per_s": 1.82, "resistivity_times_mean_free_path_1e-16_ohm_m2": 61.6, "lowest_plasma_frequency_eV": 1.06, "highest_plasma_frequency_eV": 1.56, "resistivity_times_mean_free_path_along_best_axis_1e-16_ohm_m2": 41.1, "resistivity_times_mean_free_path_along_worst_axis_1e-16_ohm_m2": 85.3, "spin_polarisation_of_current_percent": 32}, "ground_state": {"method": "r²SCAN", "program": "dft", "energy_above_hull_meV_per_atom": 87, "magnetic_order": "ferrimagnetic"}, "notes_on_the_results": {"notes": ["The plasma frequency is 1.56 eV along a, 1.12 along c and 1.06 along b, with a root mean square of 1.27.", "The resistivity times λ is 41.1 × 10⁻¹⁶ Ω m² along a, 78.8 along c and 85.3 along b, with a harmonic mean of 61.6.", "The mean plasma frequency is 1.03 eV for the majority spin and 0.74 eV for the minority spin, which add in squares. In these sums the two spins have 0.31 and 0.15 states per eV and atom, with root-mean-square velocities of 1.81 and 1.85 × 10⁵ m/s. With one relaxation time, the current's spin polarisation is 32%, in favour of the majority spin.", "The remaining notes are on the crystal's structure and ground state.", "The crystal's relaxation began in space group P-62m with 9 atoms in the primitive cell, and didn't keep that symmetry.", "Against the structure on which the magnetic orders were first compared, the lowest one's relaxation shifts atoms by up to 0.31 Å."]}, "run_times": {"this_property": ["r²SCAN single point with band energies, 5 runs (18 atoms, 200 k-points, spin-polarised): from 88 s (bands at 102 k-points) to 6.0 min (bands at 320 k-points) on 16 vCPUs, summing to 15 min.", "BoltzTraP2, band interpolation and Boltzmann transport, 3 runs (18 atoms, 18 bands): from 3 s (38 irreducible k-points) to 5 s (231 irreducible k-points) on 4 vCPUs (AMD EPYC), summing to 12 s.", "Together these used 4.1 vCPU-hours."]}}